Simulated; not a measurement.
{"formula": "NH4Ga(NH3)F4", "space_group": "C2/m", "property": "infrared spectrum", "method": {"name": "r²SCAN+rVV10, from the harmonic vibrations at Γ and the Born charges, with the response to a field in r²SCAN", "program": "dft", "known_error": "In our tests of r²SCAN on 200 measured infrared and Raman lines of 41 crystals, half of the frequencies were within 1.6% and nine in ten within 7%, soft ones worst, but no intensity was compared with a measurement."}, "notes": ["By symmetry, the optical modes are 22Ag + 17Bg, seen in Raman spectra alone; and 17Au + 25Bu, seen in infrared spectra alone.", "Only a few kinds of bond are examined in naming a mode's motion, so it may also stretch others.", "The lines are at their harmonic, transverse frequencies, and a negative one is imaginary. Stability away from Γ wasn't calculated. Intensities are areas, averaged over directions and for a mole of the formula as it's written. A relative one has the largest as 100, and is null where symmetry forbids the line. Brackets give the direction of the field that is absorbed. Only the main shares of the kinetic energy are given.", "Harmonic stretches of bonds to H lie several per cent above the real ones.", "The remaining notes are on the crystal's structure and ground state.", "The gap in r²SCAN+rVV10 is typically 20 to 30% too narrow, by our tests."], "caution": "Some of these results are doubtful; see the notes after them.", "values": {"infrared_active_lines": 42, "strongest_line_cm-1": null, "as_calculated_for_the_unstable_structure": {"strongest_line_cm-1": 3414, "its_intensity_km_per_mol": 652, "total_intensity_km_per_mol": 5598, "highest_polar_longitudinal_frequency_cm-1": 3574, "lines": [{"frequency_cm-1": -298, "symmetry": "Bg", "relative_intensity": null, "raman_active": true, "kinetic_energy": "H 95%", "motion": "turns NH₄ groups"}, {"frequency_cm-1": -290, "symmetry": "Au (∥ b)", "relative_intensity": 6, "raman_active": false, "kinetic_energy": "H 96%", "motion": "turns NH₄ groups"}, {"frequency_cm-1": -220, "symmetry": "Bg", "relative_intensity": null, "raman_active": true, "kinetic_energy": "H 92%", "motion": "turns NH₄ groups"}, {"frequency_cm-1": -198, "symmetry": "Au (∥ b)", "relative_intensity": 4, "raman_active": false, "kinetic_energy": "H 92%", "motion": "turns NH₄ groups"}, {"frequency_cm-1": 70, "symmetry": "Bg", "relative_intensity": null, "raman_active": true, "kinetic_energy": "F 75%, N 16%"}, {"frequency_cm-1": 103, "symmetry": "Bu (⊥ b)", "relative_intensity": 0, "raman_active": false, "kinetic_energy": "F 45%, Ga 37%"}, {"frequency_cm-1": 115, "symmetry": "Bg", "relative_intensity": null, "raman_active": true, "kinetic_energy": "F 95%"}, {"frequency_cm-1": 129, "symmetry": "Au (∥ b)", "relative_intensity": 0, "raman_active": false, "kinetic_energy": "F 43%, Ga 40%"}, {"frequency_cm-1": 130, "symmetry": "Bg", "relative_intensity": null, "raman_active": true, "kinetic_energy": "F 85%"}, {"frequency_cm-1": 136, "symmetry": "Bu (⊥ b)", "relative_intensity": 1, "raman_active": false, "kinetic_energy": "F 39%, H 24%, Ga 19%"}, {"frequency_cm-1": 149, "symmetry": "Ag", "relative_intensity": null, "raman_active": true, "kinetic_energy": "F 83%"}, {"frequency_cm-1": 157, "symmetry": "Bu (⊥ b)", "relative_intensity": 8, "raman_active": false, "kinetic_energy": "Ga 57%, F 22%"}, {"frequency_cm-1": 162, "symmetry": "Au (∥ b)", "relative_intensity": 15, "raman_active": false, "kinetic_energy": "F 56%, N 29%"}, {"frequency_cm-1": 182, "symmetry": "Bu (⊥ b)", "relative_intensity": 2, "raman_active": false, "kinetic_energy": "F 41%, H 23%, N 22%"}, {"frequency_cm-1": 194, "symmetry": "Au (∥ b)", "relative_intensity": 0, "raman_active": false, "kinetic_energy": "F 33%, H 28%, N 20%"}, {"frequency_cm-1": 199, "symmetry": "Bu (⊥ b)", "relative_intensity": 4, "raman_active": false, "kinetic_energy": "H 46%, F 29%, N 18%"}, {"frequency_cm-1": 202, "symmetry": "Ag", "relative_intensity": null, "raman_active": true, "kinetic_energy": "N 56%, H 25%, F 19%", "motion": "shifts NH₄ groups"}, {"frequency_cm-1": 210, "symmetry": "Au (∥ b)", "relative_intensity": 0, "raman_active": false, "kinetic_energy": "F 61%, N 26%"}, {"frequency_cm-1": 212, "symmetry": "Bg", "relative_intensity": null, "raman_active": true, "kinetic_energy": "F 87%"}, {"frequency_cm-1": 217, "symmetry": "Bg", "relative_intensity": null, "raman_active": true, "kinetic_energy": "N 45%, F 31%, H 24%"}, {"frequency_cm-1": 219, "symmetry": "Bu (⊥ b)", "relative_intensity": 23, "raman_active": false, "kinetic_energy": "F 49%, Ga 31%"}, {"frequency_cm-1": 237, "symmetry": "Ag", "relative_intensity": null, "raman_active": true, "kinetic_energy": "N 65%, H 28%", "motion": "shifts NH₄ groups"}, {"frequency_cm-1": 242, "symmetry": "Ag", "relative_intensity": null, "raman_active": true, "kinetic_energy": "N 64%, H 21%, F 15%", "motion": "shifts NH₃ groups"}, {"frequency_cm-1": 242, "symmetry": "Au (∥ b)", "relative_intensity": 9, "raman_active": false, "kinetic_energy": "F 50%, N 28%, H 18%"}, {"frequency_cm-1": 246, "symmetry": "Bg", "relative_intensity": null, "raman_active": true, "kinetic_energy": "H 62%, F 20%, N 18%"}, {"frequency_cm-1": 249, "symmetry": "Bu (⊥ b)", "relative_intensity": 23, "raman_active": false, "kinetic_energy": "N 42%, F 29%, H 25%"}, {"frequency_cm-1": 266, "symmetry": "Bu (⊥ b)", "relative_intensity": 35, "raman_active": false, "kinetic_energy": "F 50%, N 32%"}, {"frequency_cm-1": 284, "symmetry": "Au (∥ b)", "relative_intensity": 10, "raman_active": false, "kinetic_energy": "F 61%, Ga 35%"}, {"frequency_cm-1": 286, "symmetry": "Ag", "relative_intensity": null, "raman_active": true, "kinetic_energy": "F 50%, H 39%"}, {"frequency_cm-1": 288, "symmetry": "Bu (⊥ b)", "relative_intensity": 10, "raman_active": false, "kinetic_energy": "F 37%, Ga 36%, N 20%"}, {"frequency_cm-1": 289, "symmetry": "Bg", "relative_intensity": null, "raman_active": true, "kinetic_energy": "F 92%"}, {"frequency_cm-1": 290, "symmetry": "Ag", "relative_intensity": null, "raman_active": true, "kinetic_energy": "F 76%, H 18%"}, {"frequency_cm-1": 293, "symmetry": "Bu (⊥ b)", "relative_intensity": 4, "raman_active": false, "kinetic_energy": "F 62%, N 24%"}, {"frequency_cm-1": 308, "symmetry": "Ag", "relative_intensity": null, "raman_active": true, "kinetic_energy": "F 53%, H 28%, N 19%"}, {"frequency_cm-1": 321, "symmetry": "Bg", "relative_intensity": null, "raman_active": true, "kinetic_energy": "N 42%, H 36%, F 22%"}, {"frequency_cm-1": 327, "symmetry": "Au (∥ b)", "relative_intensity": 0, "raman_active": false, "kinetic_energy": "H 80%", "motion": "turns NH₃ groups"}, {"frequency_cm-1": 327, "symmetry": "Bu (⊥ b)", "relative_intensity": 11, "raman_active": false, "kinetic_energy": "Ga 49%, F 46%", "motion": "stretches Ga–F"}, {"frequency_cm-1": 362, "symmetry": "Ag", "relative_intensity": null, "raman_active": true, "kinetic_energy": "F 66%, N 28%", "motion": "stretches Ga–F"}, {"frequency_cm-1": 391, "symmetry": "Bg", "relative_intensity": null, "raman_active": true, "kinetic_energy": "F 83%", "motion": "stretches Ga–F"}, {"frequency_cm-1": 402, "symmetry": "Ag", "relative_intensity": null, "raman_active": true, "kinetic_energy": "F 53%, N 34%", "motion": "stretches Ga–F"}, {"frequency_cm-1": 441, "symmetry": "Bu (⊥ b)", "relative_intensity": 27, "raman_active": false, "kinetic_energy": "F 88%", "motion": "stretches Ga–F"}, {"frequency_cm-1": 478, "symmetry": "Bu (⊥ b)", "relative_intensity": 15, "raman_active": false, "kinetic_energy": "N 40%, Ga 27%, F 24%"}, {"frequency_cm-1": 487, "symmetry": "Au (∥ b)", "relative_intensity": 23, "raman_active": false, "kinetic_energy": "F 74%, Ga 25%", "motion": "stretches Ga–F"}, {"frequency_cm-1": 499, "symmetry": "Bu (⊥ b)", "relative_intensity": 9, "raman_active": false, "kinetic_energy": "F 52%, Ga 22%, N 21%", "motion": "stretches Ga–F"}, {"frequency_cm-1": 514, "symmetry": "Ag", "relative_intensity": null, "raman_active": true, "kinetic_energy": "F 82%", "motion": "stretches Ga–F"}, {"frequency_cm-1": 522, "symmetry": "Au (∥ b)", "relative_intensity": 26, "raman_active": false, "kinetic_energy": "F 69%, Ga 28%", "motion": "stretches Ga–F"}, {"frequency_cm-1": 545, "symmetry": "Ag", "relative_intensity": null, "raman_active": true, "kinetic_energy": "F 94%", "motion": "stretches Ga–F"}, {"frequency_cm-1": 750, "symmetry": "Bg", "relative_intensity": null, "raman_active": true, "kinetic_energy": "H 87%", "motion": "turns NH₃ groups"}, {"frequency_cm-1": 759, "symmetry": "Ag", "relative_intensity": null, "raman_active": true, "kinetic_energy": "H 86%", "motion": "turns NH₃ groups"}, {"frequency_cm-1": 760, "symmetry": "Bu (⊥ b)", "relative_intensity": 14, "raman_active": false, "kinetic_energy": "H 83%", "motion": "turns NH₃ groups"}, {"frequency_cm-1": 782, "symmetry": "Au (∥ b)", "relative_intensity": 13, "raman_active": false, "kinetic_energy": "H 82%, N 15%", "motion": "turns NH₃ groups"}, {"frequency_cm-1": 1292, "symmetry": "Ag", "relative_intensity": null, "raman_active": true, "kinetic_energy": "H 84%, N 16%", "motion": "bends NH₃ groups"}, {"frequency_cm-1": 1306, "symmetry": "Bu (⊥ b)", "relative_intensity": 34, "raman_active": false, "kinetic_energy": "H 85%, N 15%", "motion": "bends NH₃ groups"}, {"frequency_cm-1": 1314, "symmetry": "Bg", "relative_intensity": null, "raman_active": true, "kinetic_energy": "H 84%, N 16%", "motion": "bends NH₄ groups"}, {"frequency_cm-1": 1369, "symmetry": "Au (∥ b)", "relative_intensity": 54, "raman_active": false, "kinetic_energy": "H 85%", "motion": "bends NH₄ groups"}, {"frequency_cm-1": 1433, "symmetry": "Ag", "relative_intensity": null, "raman_active": true, "kinetic_energy": "H 86%", "motion": "bends NH₄ groups"}, {"frequency_cm-1": 1441, "symmetry": "Bu (⊥ b)", "relative_intensity": 44, "raman_active": false, "kinetic_energy": "H 86%", "motion": "bends NH₄ groups"}, {"frequency_cm-1": 1506, "symmetry": "Bu (⊥ b)", "relative_intensity": 37, "raman_active": false, "kinetic_energy": "H 87%", "motion": "bends NH₄ groups"}, {"frequency_cm-1": 1533, "symmetry": "Ag", "relative_intensity": null, "raman_active": true, "kinetic_energy": "H 87%", "motion": "bends NH₄ groups"}, {"frequency_cm-1": 1601, "symmetry": "Au (∥ b)", "relative_intensity": 2, "raman_active": false, "kinetic_energy": "H 96%", "motion": "bends NH₃ groups"}, {"frequency_cm-1": 1629, "symmetry": "Bg", "relative_intensity": null, "raman_active": true, "kinetic_energy": "H 96%", "motion": "bends NH₃ groups"}, {"frequency_cm-1": 1645, "symmetry": "Bu (⊥ b)", "relative_intensity": 10, "raman_active": false, "kinetic_energy": "H 95%", "motion": "bends NH₃ groups"}, {"frequency_cm-1": 1675, "symmetry": "Bg", "relative_intensity": null, "raman_active": true, "kinetic_energy": "H 100%", "motion": "bends NH₄ groups"}, {"frequency_cm-1": 1688, "symmetry": "Ag", "relative_intensity": null, "raman_active": true, "kinetic_energy": "H 99%", "motion": "bends NH₄ groups"}, {"frequency_cm-1": 1694, "symmetry": "Au (∥ b)", "relative_intensity": 2, "raman_active": false, "kinetic_energy": "H 99%", "motion": "bends NH₄ groups"}, {"frequency_cm-1": 1703, "symmetry": "Bu (⊥ b)", "relative_intensity": 13, "raman_active": false, "kinetic_energy": "H 99%", "motion": "bends NH₄ groups"}, {"frequency_cm-1": 1717, "symmetry": "Ag", "relative_intensity": null, "raman_active": true, "kinetic_energy": "H 96%", "motion": "bends NH₃ groups"}, {"frequency_cm-1": 3354, "symmetry": "Ag", "relative_intensity": null, "raman_active": true, "kinetic_energy": "H 99%", "motion": "stretches N–H symmetrically"}, {"frequency_cm-1": 3361, "symmetry": "Bu (⊥ b)", "relative_intensity": 31, "raman_active": false, "kinetic_energy": "H 99%", "motion": "stretches N–H symmetrically"}, {"frequency_cm-1": 3375, "symmetry": "Ag", "relative_intensity": null, "raman_active": true, "kinetic_energy": "H 97%", "motion": "stretches N–H"}, {"frequency_cm-1": 3375, "symmetry": "Bu (⊥ b)", "relative_intensity": 21, "raman_active": false, "kinetic_energy": "H 97%", "motion": "stretches N–H symmetrically"}, {"frequency_cm-1": 3406, "symmetry": "Au (∥ b)", "relative_intensity": 87, "raman_active": false, "kinetic_energy": "H 92%", "motion": "stretches N–H antisymmetrically"}, {"frequency_cm-1": 3410, "symmetry": "Bg", "relative_intensity": null, "raman_active": true, "kinetic_energy": "H 92%", "motion": "stretches N–H antisymmetrically"}, {"frequency_cm-1": 3414, "symmetry": "Bu (⊥ b)", "relative_intensity": 100, "raman_active": false, "kinetic_energy": "H 92%", "motion": "stretches N–H antisymmetrically"}, {"frequency_cm-1": 3432, "symmetry": "Ag", "relative_intensity": null, "raman_active": true, "kinetic_energy": "H 92%", "motion": "stretches N–H antisymmetrically"}, {"frequency_cm-1": 3442, "symmetry": "Bg", "relative_intensity": null, "raman_active": true, "kinetic_energy": "H 92%", "motion": "stretches N–H antisymmetrically"}, {"frequency_cm-1": 3446, "symmetry": "Au (∥ b)", "relative_intensity": 37, "raman_active": false, "kinetic_energy": "H 92%", "motion": "stretches N–H antisymmetrically"}, {"frequency_cm-1": 3526, "symmetry": "Ag", "relative_intensity": null, "raman_active": true, "kinetic_energy": "H 92%", "motion": "stretches N–H antisymmetrically"}, {"frequency_cm-1": 3532, "symmetry": "Bu (⊥ b)", "relative_intensity": 64, "raman_active": false, "kinetic_energy": "H 92%", "motion": "stretches N–H antisymmetrically"}, {"frequency_cm-1": 3567, "symmetry": "Bu (⊥ b)", "relative_intensity": 29, "raman_active": false, "kinetic_energy": "H 92%", "motion": "stretches N–H antisymmetrically"}, {"frequency_cm-1": 3575, "symmetry": "Ag", "relative_intensity": null, "raman_active": true, "kinetic_energy": "H 92%", "motion": "stretches N–H antisymmetrically"}]}}, "structure": {"cell": {"a": 10.139, "b": 6.488, "c": 7.386, "beta": 115.85}, "sites": [["Ga", "2a", 0, 0, 0], ["Ga", "2c", 0, 0, 0.5], ["N", "4i", 0.2115, 0, 0.0472], ["N", "4i", 0.376, 0, 0.6507], ["H", "4i", 0.2214, 0, 0.916], ["H", "4i", 0.4045, 0, 0.5351], ["H", "4i", 0.4636, 0, 0.7898], ["H", "8j", 0.1868, 0.3731, 0.3589], ["H", "8j", 0.2353, 0.3741, 0.8701], ["F", "4g", 0, 0.2862, 0], ["F", "4i", 0.0777, 0, 0.3018], ["F", "8j", 0.1355, 0.2061, 0.6455]], "relaxed_in": "r²SCAN+rVV10", "starting_structure": "a calculated one from the Materials Project"}, "ground_state": {"method": "r²SCAN+rVV10", "program": "dft", "energy_above_hull_meV_per_atom": 5, "magnetic_order": "none"}, "notes_on_the_results": {"notes": ["The second strongest line, at 3406 cm⁻¹, is 87% as strong as the strongest, so a small error could make them change places. No line or strength counts as a value, since the structure is unstable.", "The Born charges, as means over directions and each element's atoms, are 2.98 for Ga, −0.68 for N, 0.42 for H and −1.14 for F. A line's dipole needn't follow from the mean Born charges, since their principal values run from −1.00 to −0.47 for N and from −1.83 to −0.75 for F.", "An imaginary frequency means that in r²SCAN+rVV10 the crystal would distort along that vibration. Moving the atoms along the vibration at 298i cm⁻¹ would lower the space group to P-1."]}, "run_times": {"this_property": ["r²SCAN+rVV10 finite-difference Γ-point phonons with their ground state (28 atoms, 45 k-points): 3.3 min on 16 vCPUs (Intel Xeon).", "r²SCAN DFPT permittivity and Born charges with their ground state (28 atoms, 45 k-points, further k-points of its own for the field's response): 11 s on 16 vCPUs (AMD EPYC).", "Together these used 56 vCPU-minutes."]}}